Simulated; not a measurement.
{"formula": "NbCoNiAl", "space_group": "F-43m", "property": "relaxed structure and formation energy", "method": {"name": "r²SCAN", "program": "dft", "known_error": "On magnetic metals in our tests, it missed measured formation enthalpies by 0.08 eV per atom and volumes by 2% on average. Its competing phases and elements may have used any of our builds. Put on one zero, their energies agreed within 0.13 meV per atom in nine of ten, but about one magnetic run in fifty ended in another state."}, "notes": ["A learned potential took the relaxation's first steps, and DFT finished it. No distortion of lower symmetry was looked for, except any that an order of spins or orbitals brings, so the crystal may be unstable against one.", "The hull is built from a list of measured and predicted phases of these elements, in the same method. Most of those were relaxed by a learned potential and then loosely by DFT, which in a few left the potential's cell as it was.", "In our tests the cohesive energies of 22 transition metals missed by 0.4 eV per atom on average, and a compound carries its elements' errors in proportion.", "The states at the Fermi level are averaged over about 0.1 eV.", "Our list of phases has no other structure of this formula, so none was compared.", "r²SCAN puts the magnetic metals Cr, Fe and Co too low in energy beside many of their compounds, so one that has been made can seem unstable, most of all where that element is among its competing phases. In our tests, the formation energies of CoSb, Co₂P, Zr₂Co, HfCo₂, FeGe, FeSi and Cr₃Si lay about 0.1 to 0.2 eV per atom above measured ones, but those of Pt's alloys with Cr or Fe (CrPt₃, FePt, FePt₃ and Fe₃Pt) lay about as far below.", "r²SCAN can give a metal moments that are too large, or that the real one lacks, and can choose the wrong order."], "caution": "Some of these results are doubtful; see the notes after them.", "values": {"formation_energy_eV_per_atom": -0.412, "energy_above_hull_meV_per_atom": 52, "cohesive_energy_eV_per_atom": 5.26, "band_gap_eV": 0.0, "states_at_fermi_level_per_eV_per_atom": 0.48, "unenhanced_sommerfeld_coefficient_mJ_per_K2_per_mol_of_atoms": 1.13, "density_g_per_cm3": 7.45, "volume_Å3_per_atom": 13.24, "magnetic_order": "antiferromagnetic", "kind_of_order_is_decided_in_this_method": true, "net_moment_μB_per_formula_unit": 0.0, "dimensions_of_bonding": 3, "is_polar": false, "nearest_neighbours_Å": {"Co–Al": 2.58, "Nb–Co": 2.58, "Nb–Ni": 2.58}, "neighbours": {"Nb": "4 Co at 2.58 Å, 4 Ni at 2.58 Å and 6 Al at 2.98 Å", "Co": "4 Al at 2.58 Å, 4 Nb at 2.58 Å and 6 Ni at 2.98 Å", "Ni": "4 Nb at 2.58 Å, 4 Al at 2.58 Å and 6 Co at 2.98 Å", "Al": "4 Co at 2.58 Å, 4 Ni at 2.58 Å and 6 Nb at 2.98 Å"}, "lowest_mixture_of_other_formulas": [{"formula": "Co2NbAl", "space_group": "Fm-3m", "share_of_atoms": 0.5, "formation_energy_eV_per_atom": -0.458, "structure_is_from": "the Materials Project"}, {"formula": "Ni2NbAl", "space_group": "P6_3/mmc", "share_of_atoms": 0.5, "formation_energy_eV_per_atom": -0.47, "structure_is_from": "Alexandria"}], "energy_above_that_mixture_meV_per_atom": 52}, "structure": {"cell": {"a": 5.961}, "sites": [["Nb", "4a", 0, 0, 0], ["Co", "4c", 0.25, 0.25, 0.25], ["Ni", "4d", 0.75, 0.75, 0.75], ["Al", "4b", 0.5, 0.5, 0.5]], "relaxed_in": "r²SCAN", "before_relaxation": {"source": "a calculated one from the Open Quantum Materials Database", "space_group": "F-43m", "cell": {"a": 5.966}, "sites": [["Nb", "4a", 0, 0, 0], ["Co", "4c", 0.25, 0.25, 0.25], ["Ni", "4d", 0.75, 0.75, 0.75], ["Al", "4b", 0.5, 0.5, 0.5]]}}, "notes_on_the_results": {"notes": ["The formation energy is relative to bcc Nb, ferromagnetic fcc Co (lower in r²SCAN than its usual form), ferromagnetic fcc Ni and fcc Al.", "In its magnetic order, a distortion strains the crystal by up to 0.4% and shifts atoms by up to 0.02 Å, which is averaged out in the structure that is given."]}, "run_times": {"relaxation_and_ground_state": ["The learned potential PET-OMat, first guess at the structure, which DFT may not use (4 atoms): 8 s on 4 vCPUs (Intel Xeon).", "r²SCAN single point, 10 runs: from 7 s (4 atoms, 9×9×9 k-mesh, light settings) to 59 s (16 atoms, 216 k-points, spin-polarised, light settings) on 4 vCPUs (Intel Xeon), summing to 3.6 min.", "r²SCAN relaxation (4 atoms, 9×9×9 k-mesh, spin-polarised, 5 steps): 14 s on 4 vCPUs (Intel Xeon).", "r²SCAN relaxation, 3 runs (spin-polarised): from 14 s (4 atoms, 16×16×16 k-mesh, 4 steps) to 20 s (8 atoms, 392 k-points, 7 steps) on 16 vCPUs (Intel Xeon), summing to 49 s.", "r²SCAN single point with band energies (8 atoms, 864 k-points, bands at 213 k-points, spin-polarised): 13 s on 16 vCPUs (AMD EPYC).", "Together these used 32 vCPU-minutes."]}}